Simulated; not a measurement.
{"formula": "Ti2ZnO", "space_group": "Cmcm", "property": "phonon-limited electrical resistivity", "method": {"name": "An attempt at harmonic phonons and their coupling to the electrons by linear response in r²SCAN, without spin–orbit coupling, and then at the Boltzmann equation, whose result our own script scales to the converged plasma energy", "program": "dft", "known_error": "In our tests, several metals that have been made had an imaginary phonon in PBEsol, and of the 48 that didn't, three had one in r²SCAN."}, "notes": ["Spin fluctuations are left out, and if they are strong here they would add to the resistivity."], "caution": "The crystal's structure or ground state is in some doubt; see the notes after the results.", "structure": {"cell": {"a": 2.912, "b": 16.799, "c": 4.092}, "sites": [["Ti", "4c", 0, 0.1093, 0.25], ["Ti", "4c", 0, 0.2999, 0.25], ["Zn", "4c", 0, 0.46, 0.25], ["O", "4c", 0, 0.7036, 0.25]], "relaxed_in": "r²SCAN", "starting_structure": "a calculated one, made by putting other elements into a structure from the Materials Project or the Crystallography Open Database and relaxing it with the learned potential PET-OMat"}, "values": {"resistivity_300K_microohm_cm": null}, "ground_state": {"method": "r²SCAN", "program": "dft", "energy_above_hull_meV_per_atom": 97, "magnetic_order": "antiferromagnetic", "kind_of_order_is_decided_in_this_method": false}, "notes_on_the_results": {"notes": ["No value is given. The ground state has moments, which a run in PBEsol didn't keep, and this calculation is of the crystal without them.", "In r²SCAN it has an imaginary harmonic phonon, of 4.4i meV at q = (0, 1, 0) in the reciprocal axes of the cell that is given. The crystal may distort, or be held by its atoms' own motion, or the functional may be wrong. A mode this small can also come from too few k-points. In that phonon, O has 55% of the atoms' mean square displacement and Ti 45%. That displacement is 100% along c. Of the mean square motion between O and its nearest neighbours (Ti), 1% is along the bonds and the rest across them. There were 2 runs, in which the phonons' mesh, the k-points and the Fermi surface's mesh stood for supercells of the following widths. At 11, 33 and 89 Å, some phonons came out imaginary between the calculated wavevectors, and λ was 0.94. At 12, 37 and 98 Å, a calculated phonon was imaginary, at 4.4i meV. The last run that gave numbers is the one at 11, 33 and 89 Å. The run's numbers follow all the same. They may be far off.", "The DFT code relaxed the crystal again in r²SCAN, where its volume is 0.3% smaller. Linear response gave its harmonic phonons and their coupling to the electrons, on a mesh that stands for a supercell 11 Å wide. The electrons' smearing of 0.4 eV, with which the phonons were calculated, can hide a weak charge-density wave. For the sums over the Fermi surface, the phonons and their coupling were interpolated onto a much denser mesh.", "By the Boltzmann equation, phonons give a perfect crystal 143 μΩ cm at 300 K, as the inverse of its mean conductivity. It is 157 along a, 212 along b and 101 along c.", "Carriers, in r²SCAN: a plasma energy of 2.71 eV, 0.82 states per eV per atom at the Fermi level, and a root mean square speed of 0.21 × 10⁶ m/s. The plasma energy is a root mean square over directions. It is 2.63 along a, 2.23 along b and 3.19 along c. The density of states is averaged over much less than 0.1 eV, and a mean over that range differs from it.", "Scattering: λ = 0.94, and λ_tr = 1.02 with each collision counted by how much it turns the current. Half of λ_tr comes from phonons under 20.7 meV. The lifetime, by Drude's formula, is 4.64 fs.", "In μΩ cm, the resistivity is 1207 λ_tr over the square of the plasma energy in eV, times 0.92 for how fully 300 K excites the phonons, and times 0.93 for the rest: the current favours the states that scatter least, and the bands change within kT of the Fermi level. With only the temperature and the phonons' excitation changed, as in Ziman's formula, it rises by 0.383% per K at 300 K, and falls to 18.9 μΩ cm at 77 K, where that formula errs high. Half of the resistivity at 77 K comes from phonons under 15.4 meV.", "The mean free path, weighted by the current, is 1.21 nm. That is so short that a real crystal's resistivity would begin to saturate, below this value. A square wire 8 nm wide along c, the best of three directions at right angles, would have 111 μΩ cm, if its walls scatter every electron diffusely. Wires in other directions may differ: in our two tests on cubic metals, they gave up to 7% more in NiAl, and about twice as much in ReO₃.", "By Drude's formula, the resistivity is scaled from the plasma energy on the Fermi surface's mesh to the converged one. The mean free path isn't scaled, and its change with the mesh isn't given. With an eighth of the points on the mesh for the Fermi surface, the resistivity comes out within 1%, and the wire's differs by 1%. The full mesh's density of states is within 3% of the converged one. These numbers are from the run at 11, 33 and 89 Å. The phonons were calculated directly at none of the wavevectors that would double the primitive cell, so an instability there could be missed. The usual correction of the interpolated phonons, from a finer mesh of k-points, couldn't be had, so they are interpolated plainly, which can put λ a fifth or more off.", "The remaining notes are on the crystal's structure and ground state.", "The magnetic order is undecided, since the lowest states are too close to rank with confidence. DFT often gives a metal weak moments that the real one lacks, so this one's may not be real."]}, "run_times": {"this_property": ["r²SCAN single point, 2 runs (8 atoms): 7 s (100 k-points) and 20 s (960 k-points) on 4 vCPUs (AMD EPYC).", "r²SCAN relaxation (8 atoms, 450 k-points, 5 steps): 9 s on 16 vCPUs (AMD EPYC).", "r²SCAN DFPT electron–phonon coupling with its ground state, Boltzmann resistivity and Eliashberg equations (8 atoms, 405 k-points, 15-point q-mesh, 7,680-point fine k- and q-mesh): 28 min on 60 vCPUs (Intel Xeon).", "r²SCAN DFPT electron–phonon coupling with its ground state, Boltzmann resistivity and Eliashberg equations, stopped early after an imaginary phonon (8 atoms, 972 k-points, 36-point q-mesh): 7.5 min on 60 vCPUs (Intel Xeon).", "Together these used 36 vCPU-hours."]}}